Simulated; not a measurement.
{"formula": "BiAsN", "space_group": "Cm", "property": "relaxed structure and formation energy", "method": {"name": "r²SCAN+rVV10", "program": "dft", "known_error": "On layered crystals in our tests, it missed measured formation enthalpies by 0.08 eV per atom and volumes by 1.9% on average. Its competing phases and elements may have used any of our builds. Put on one zero, their energies agreed within 0.13 meV per atom in nine of ten, but about one magnetic run in fifty ended in another state."}, "notes": ["The values with spin–orbit coupling rest on a further run, with no atom moved. All the others leave it out. In our tests on four compounds of Pb, formation energies lay 0.12 eV per atom below measured enthalpies on average without the coupling, and 0.03 below with it.", "The hull is built from a list of measured and predicted phases of these elements, in the same method. Most of those were relaxed by a learned potential and then loosely by DFT, which in a few left the potential's cell as it was.", "Without spin–orbit coupling, which lowers free atoms of Tl, Pb, Bi and Po, the cohesive energy is too high.", "A label such as Bi1 counts that element's sites, in the structure's order.", "The formation energy is relative to rhombohedral Bi, grey As and N₂ molecules.", "Our list of phases has no other structure of this formula, so none was compared.", "Its two gaps alone don't show whether spin–orbit coupling has inverted the bands.", "Without spin–orbit coupling, the gap in r²SCAN+rVV10 of a compound of Pb, Bi or Po can be far wider than the real one, as it is in PbTe and Bi₂Te₃."], "caution": "Some of these results are doubtful; see the notes after them.", "structure": {"cell": {"a": 6.876, "b": 3.976, "c": 13.144, "beta": 103.86}, "sites": [["Bi", "2a", 0, 0, 0], ["Bi", "2a", 0.1296, 0, 0.5558], ["As", "2a", 0.2786, 0, 0.8801], ["As", "2a", 0.5181, 0, 0.676], ["N", "2a", 0.4049, 0, 0.3014], ["N", "2a", 0.5116, 0, 0.2515]], "relaxed_in": "r²SCAN+rVV10", "before_relaxation": {"source": "a calculated one from the Alexandria database", "space_group": "Cm", "cell": {"a": 7.003, "b": 4.04, "c": 14.51, "beta": 101.39}, "sites": [["Bi", "2a", 0, 0, 0], ["Bi", "2a", 0.169, 0, 0.6046], ["As", "2a", 0.2886, 0, 0.8911], ["As", "2a", 0.5469, 0, 0.7136], ["N", "2a", 0.5161, 0, 0.3289], ["N", "2a", 0.61, 0, 0.2752]]}}, "values": {"formation_energy_eV_per_atom": 0.055, "energy_above_hull_meV_per_atom": 101, "cohesive_energy_eV_per_atom": 3.41, "band_gap_eV": 0.4, "gap_is_direct": false, "least_direct_gap_eV": 0.87, "density_g_per_cm3": 5.67, "volume_Å3_per_atom": 29.08, "magnetic_order": "none", "formation_energy_with_spin_orbit_eV_per_atom": 0.085, "band_gap_with_spin_orbit_eV": 0.33, "least_direct_gap_with_spin_orbit_eV": 0.51, "dimensions_of_bonding": 2, "is_polar": true, "nearest_neighbours_Å": {"N–N": 1.1, "Bi–As": 2.76}, "neighbours": {"Bi1": "3 As at 2.76 Å [BiAs₃ trigonal pyramid]", "Bi2": "3 As at 2.76 Å [BiAs₃ trigonal pyramid]", "As1": "3 Bi at 2.76 Å", "As2": "3 Bi at 2.76 Å", "N1": "1 N at 1.10 Å", "N2": "1 N at 1.10 Å"}, "shortest_distances_of_other_pairs_Å": {"Bi–Bi": 3.97}, "lowest_mixture_of_other_formulas": [{"formula": "BiAs", "space_group": "R3m", "share_of_atoms": 0.667, "formation_energy_eV_per_atom": -0.046, "structure_is_by_analogy": true}, {"formula": "N2", "space_group": "P4_2/mnm", "share_of_atoms": 0.333, "formation_energy_eV_per_atom": -0.047, "structure_is_from": "the Materials Project"}], "energy_above_that_mixture_meV_per_atom": 101}, "notes_on_the_results": {"notes": ["DFT reaches this structure both by itself and after a learned potential has taken the relaxation's first steps. No distortion of lower symmetry was looked for, except any that an order of spins or orbitals brings, so the crystal may be unstable against one.", "With a gap as narrow as this crystal's, r²SCAN+rVV10 can put the wrong valley lowest, as it does in Ge.", "The crystal's relaxation moved far from the starting structure.", "Through its 3 As, each Bi shares corners with 6 Bi (Bi–As–Bi 92°). That count leaves out N.", "The strongest bonds, judged by their lengths, form layers and separate N₂ groups, and the shortest contact between those is N–N at 3.29 Å. That joins two of one kind of part, and not parts of different kinds.", "No moments survive from a start with parallel spins.", "The band gap is indirect, from a point near k = (0.18, 0.06, −0.15) to a point near k = (0.69, 0, −0.45). The least direct gap lies at Γ. Here k is in the reciprocal axes of the conventional cell."]}, "run_times": {"relaxation_and_ground_state": ["The learned potential PET-MAD, first guess at the structure, which DFT may not use (6 atoms): 13 s on 4 vCPUs (AMD EPYC).", "r²SCAN+rVV10 single point, 3 runs (6 atoms): from 9 s (98 k-points) to 18 s (48 k-points, spin-polarised) on 4 vCPUs (AMD EPYC), summing to 40 s.", "r²SCAN+rVV10 relaxation, 3 runs (6 atoms): from 7 s (120 k-points, 2 steps) to 19 s (96 k-points, 13 steps) on 16 vCPUs (AMD EPYC), summing to 41 s.", "r²SCAN+rVV10 relaxation, 3 runs (6 atoms, 60 k-points): from 12 s (2 steps) to 28 s (11 steps) on 4 vCPUs, summing to 59 s.", "r²SCAN+rVV10 single point with band energies (6 atoms, 128 k-points, bands at 221 k-points): 11 s on 16 vCPUs (AMD EPYC).", "r²SCAN+rVV10 single point with band energies, 2 runs (6 atoms, 128 k-points): 12 s (bands at 15 k-points) and 16 s (bands at 54 k-points) on 4 vCPUs (AMD EPYC).", "r²SCAN+rVV10+SOC single point with band energies, 2 runs (6 atoms, 98 k-points): 9 s (bands at 14 k-points) and 17 s (with a search for the band edges over many further k-points) on 16 vCPUs (AMD EPYC).", "Together these used 30 vCPU-minutes."]}}